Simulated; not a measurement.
{"formula": "BaInSiH", "space_group": "P3m1", "property": "relaxed structure and formation energy", "method": {"name": "r²SCAN", "program": "dft", "known_error": "On compounds other than oxides and halides in our tests, it missed measured formation enthalpies by 0.06 eV per atom and volumes by 1.6% on average. Its competing phases and elements may have used any of our builds. Put on one zero, their energies agreed within 0.13 meV per atom in nine of ten, but about one magnetic run in fifty ended in another state."}, "notes": ["A learned potential took the relaxation's first steps, and DFT finished it. No distortion of lower symmetry was looked for, except any that an order of spins or orbitals brings, so the crystal may be unstable against one.", "The hull is built from a list of measured and predicted phases of these elements, in the same method. Most of those were relaxed by a learned potential and then loosely by DFT, which in a few left the potential's cell as it was.", "The formation energy leaves out zero-point energy, which matters with so much hydrogen.", "The formation energy is relative to bcc Ba, tetragonal In, diamond Si and H₂ molecules.", "Our list of phases has no other structure of this formula, so none was compared."], "structure": {"cell": {"a": 4.499, "c": 5.351}, "sites": [["Ba", "1a", 0, 0, 0], ["In", "1b", "1/3", "2/3", 0.4682], ["Si", "1c", "2/3", "1/3", 0.5671], ["H", "1b", "1/3", "2/3", 0.1016]], "relaxed_in": "r²SCAN", "before_relaxation": {"source": "a calculated one, made by putting other elements into a structure from the Materials Project or the Crystallography Open Database and relaxing it with the learned potential PET-OMat", "space_group": "P3m1", "cell": {"a": 4.556, "c": 5.282}, "sites": [["Ba", "1a", 0, 0, 0], ["In", "1b", "1/3", "2/3", 0.4709], ["Si", "1c", "2/3", "1/3", 0.574], ["H", "1b", "1/3", "2/3", 0.0984]]}}, "values": {"formation_energy_eV_per_atom": -0.472, "energy_above_hull_meV_per_atom": 12, "cohesive_energy_eV_per_atom": 3.33, "band_gap_eV": 0.8, "gap_is_direct": false, "least_direct_gap_eV": 1.14, "density_g_per_cm3": 4.98, "volume_Å3_per_atom": 23.45, "magnetic_order": "none", "dimensions_of_bonding": 3, "is_polar": true, "nearest_neighbours_Å": {"In–H": 1.96, "Ba–H": 2.65, "In–Si": 2.65}, "neighbours": {"Ba": "3 H at 2.65 Å, 3 Si at 3.48 Å and 6 In (3 at 3.61 and 3 at 3.85 Å) [3 more Si at 3.99 Å]", "In": "1 H at 1.96 Å, 3 Si at 2.65 Å and 6 Ba (3 at 3.61 and 3 at 3.85 Å)", "Si": "3 In at 2.65 Å and 3 Ba at 3.48 Å [3 more Ba at 3.99 Å]", "H": "1 In at 1.96 Å and 3 Ba at 2.65 Å [HInBa₃ tetrahedron, angles 102 to 116°]"}, "lowest_mixture_of_other_formulas": [{"formula": "BaH2", "space_group": "Pnma", "share_of_atoms": 0.375, "formation_energy_eV_per_atom": -0.637, "structure_is_from": "the Materials Project"}, {"formula": "BaIn4", "space_group": "I4/mmm", "share_of_atoms": 0.312, "formation_energy_eV_per_atom": -0.513, "structure_is_from": "the Materials Project"}, {"formula": "BaSi2", "space_group": "Pnma", "share_of_atoms": 0.188, "formation_energy_eV_per_atom": -0.456, "structure_is_from": "the Materials Project"}, {"formula": "Si", "share_of_atoms": 0.125}], "energy_above_that_mixture_meV_per_atom": 12}, "notes_on_the_results": {"notes": ["Through its 3 H, Ba shares corners with 6 Ba (Ba–H–Ba 116°). That count leaves out In and Si.", "No moments survive from a start with parallel spins.", "The band gap is indirect, from A to M. The least direct gap lies at A.", "At its size, the gap in r²SCAN is typically 20 to 40% too narrow, by our tests, and can be under half the real one."]}, "run_times": {"relaxation_and_ground_state": ["r²SCAN single point, 2 runs (4 atoms): 5 s (525 k-points) and 6 s (5×5×5 k-mesh, spin-polarised) on 4 vCPUs (AMD EPYC).", "r²SCAN relaxation (4 atoms, 243 k-points, 5 steps): 5 s on 4 vCPUs (AMD EPYC).", "r²SCAN single point with band energies, 2 runs (4 atoms, 288 k-points): 6 s (bands at 8 k-points) and 8 s (bands at 133 k-points) on 4 vCPUs (AMD EPYC).", "Together these used 2.0 vCPU-minutes."]}}